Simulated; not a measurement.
{"formula": "Sr2CuAu3Al4", "space_group": "P-4m2", "property": "electric field gradients and quadrupole couplings", "method": {"name": "r²SCAN", "program": "dft", "known_error": "These runs use's own PAW data, which differ from the ground state's."}, "notes": ["The gradients are for atoms at rest. Vzz is the tensor's principal value of largest size. A coupling is the size of eQVzz/h, for the isotope's tabulated quadrupole moment Q (Stone, IAEA, INDC(NDS)-0833, 2021). A site's number counts its element's sites in the structure's order.", "Spin–orbit coupling is left out, which can move the gradients at and beside Au. In our tests it moved some heavy elements' by next to nothing, and Bi's in Bi₂Se₃ by over half.", "At Sr, Cu, Al1, Al2 and Al3, a coarser mesh of k-points may change the gradient by up to a quarter, or by 0.04 × 10²¹ V/m² where it is small."], "caution": "Some of these results are doubtful; see the notes after them.", "structure": {"cell": {"a": 4.445, "c": 10.506}, "sites": [["Sr", "2g", 0, 0.5, 0.2456], ["Cu", "1a", 0, 0, 0], ["Au", "1b", 0.5, 0.5, 0], ["Au", "2g", 0, 0.5, 0.6323], ["Al", "1c", 0.5, 0.5, 0.5], ["Al", "1d", 0, 0, 0.5], ["Al", "2g", 0, 0.5, 0.8818]], "relaxed_in": "r²SCAN", "starting_structure": "a calculated one from the Alexandria database"}, "values": {"sites": {"Sr": {"Vzz_1e21_V_per_m2": 2.04, "asymmetry": 0.12, "isotope": "87Sr", "quadrupole_coupling_size_MHz": 15.0, "highest_NQR_line_MHz": 2.5}, "Cu": {"Vzz_1e21_V_per_m2": 1.13, "asymmetry": 0.0, "isotope": "63Cu", "quadrupole_coupling_size_MHz": 6.0, "highest_NQR_line_MHz": 3.0}, "Au1": {"Vzz_1e21_V_per_m2": 8.36, "asymmetry": 0.0, "Vzz_axis": "along c", "isotope": "197Au", "quadrupole_coupling_size_MHz": 111, "highest_NQR_line_MHz": 55.3}, "Au2": {"Vzz_1e21_V_per_m2": 1.99, "asymmetry": 0.26, "Vzz_axis": "along c (towards a neighbouring Al)", "isotope": "197Au", "quadrupole_coupling_size_MHz": 26.4, "highest_NQR_line_MHz": 13.3}, "Al1": {"Vzz_1e21_V_per_m2": -0.52, "asymmetry": 0.0, "isotope": "27Al", "quadrupole_coupling_size_MHz": 1.85, "highest_NQR_line_MHz": 0.556}, "Al2": {"Vzz_1e21_V_per_m2": -0.51, "asymmetry": 0.0, "isotope": "27Al", "quadrupole_coupling_size_MHz": 1.82, "highest_NQR_line_MHz": 0.546}, "Al3": {"Vzz_1e21_V_per_m2": -0.46, "asymmetry": 0.68, "isotope": "27Al", "quadrupole_coupling_size_MHz": 1.61, "highest_NQR_line_MHz": 0.45}}}, "ground_state": {"method": "r²SCAN", "program": "dft", "energy_above_hull_meV_per_atom": 31, "magnetic_order": "none"}, "notes_on_the_results": {"notes": ["At Au2, a coarser mesh of k-points changes the gradient by 8%.", "By Löwdin's projections in the DFT code, Au1's d orbitals hold 9.59 electrons, and dxy + dx²−y² − (dxz + dyz)/2 − dz² is −0.01, with z along the axis of Vzz; Au2's d orbitals hold 9.56 electrons, and dxy + dx²−y² − (dxz + dyz)/2 − dz² is −0.01, with z along the axis of Vzz. These counts move charge from anions to cations, so they compare only between sites with like neighbours, and to about 0.03 electron. A positive imbalance makes Vzz more positive, but uneven p orbitals, which aren't counted, often outweigh it.", "The gradient at Au1 and Au2 is less sure than the known error says. Those of linear gold(I) were 11 to 38% too small, and those of square-planar gold(III) up to 1.9 mm/s off, most of all where the measured one is near zero."]}, "run_times": {"this_property": ["r²SCAN single point with electric field gradients (10 atoms, 1,960 k-points): 78 s on 4 vCPUs (Intel Xeon).", "r²SCAN single point with electric field gradients on a coarser k-mesh as a check (10 atoms, 968 k-points): 90 s on 4 vCPUs (Intel Xeon).", "r²SCAN single point (10 atoms, 432 k-points): 41 s on 4 vCPUs (AMD EPYC).", "Together these used 14 vCPU-minutes."]}}